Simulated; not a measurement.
{"formula": "NiMn10N8", "space_group": "C2/m", "property": "band gap", "method": {"name": "HSE06, without phonons or spin–orbit coupling", "program": "dft", "known_error": "In our tests HSE06 left no gap in two magnets that are measured to have one of about 1 eV or more."}, "notes": ["The calculation keeps the crystal's symmetry, so it could miss a gap that needs orbitals or charges to order, or atoms to pair.", "The remaining notes are on the crystal's structure and ground state.", "r²SCAN can give a metal moments that are too large, or that the real one lacks, and can choose the wrong order.", "r²SCAN's large moments on Mn made several metals' volumes over 5% too large in our tests."], "values": {"band_gap_eV": 0.0}, "structure": {"cell": {"a": 14.703, "b": 4.136, "c": 6.535, "beta": 106.16}, "sites": [["Ni", "2a", 0, 0, 0], ["Mn", "4i", 0.0927, 0, 0.4582], ["Mn", "4i", 0.1803, 0, 0.9165], ["Mn", "4i", 0.2731, 0, 0.3564], ["Mn", "4i", 0.3613, 0, 0.8115], ["Mn", "4i", 0.4572, 0, 0.2683], ["N", "4i", 0.0464, 0, 0.7287], ["N", "4i", 0.1364, 0, 0.1943], ["N", "4i", 0.3195, 0, 0.0792], ["N", "4i", 0.4035, 0, 0.5449]], "relaxed_in": "r²SCAN", "starting_structure": "a calculated one from the Alexandria database"}, "ground_state": {"method": "r²SCAN", "program": "dft", "energy_above_hull_meV_per_atom": 55, "band_gap_eV": 0.0, "magnetic_order": "antiferromagnetic"}, "run_times": {"this_property": ["HSE06 single point with band energies, 2 runs (38 atoms, 48 k-points, bands at 10 k-points, spin-polarised): 2.9 to 4.5 min each on 32 vCPUs (Intel Xeon).", "PBEsol+U single point, 2 runs (38 atoms, 12 k-points, spin-polarised): 22 to 23 s each on 4 vCPUs (Intel Xeon).", "PBEsol+U search for the lowest filling of the orbitals (38 atoms, 12 k-points, spin-polarised, light settings): 70 s on 4 vCPUs (Intel Xeon).", "Together these used 4.1 vCPU-hours."]}}